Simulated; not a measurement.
{"formula": "MoCrFe", "space_group": "R-3m", "property": "plasma frequency and Fermi velocity", "method": {"name": "r²SCAN", "program": "The DFT code and BoltzTraP2 26.3.1", "known_error": "In our tests on 28 metals, its plasma frequencies missed the measured ones by 13% in the median and were mostly too high, most of all in the magnets Fe and FeSn, at 1.7 and 2.6 times the measured."}, "notes": ["BoltzTraP2 interpolated the bands from 1914 irreducible k-points. The sums over the Fermi surface are at 300 K, without spin–orbit coupling. The plasma frequency is Drude's, unscreened. All electrons are taken to have one mean free path λ, which isn't calculated. Correlations that make electrons heavier are left out.", "These are the figures of the magnetic order that is given, and can change much with that order.", "The remaining notes are on the crystal's structure and ground state.", "r²SCAN puts the magnetic metals Cr, Fe and Co too low in energy beside many of their compounds, so one that has been made can seem unstable, most of all where that element is among its competing phases.", "r²SCAN can give a metal moments that are too large, or that the real one lacks, and can choose the wrong order."], "values": {"plasma_frequency_eV": 2.31, "rms_fermi_velocity_1e5_m_per_s": 1.49, "resistivity_times_mean_free_path_1e-16_ohm_m2": 15.3, "lowest_plasma_frequency_eV": 2.18, "highest_plasma_frequency_eV": 2.37, "resistivity_times_mean_free_path_along_best_axis_1e-16_ohm_m2": 14.7, "resistivity_times_mean_free_path_along_worst_axis_1e-16_ohm_m2": 16.9, "spin_polarisation_of_current_percent": 17}, "structure": {"cell": {"a": 4.768, "c": 35.314}, "sites": [["Mo", "6c", 0, 0, 0.2366], ["Mo", "6c", 0, 0, 0.32], ["Mo", "6c", 0, 0, 0.4586], ["Cr", "3a", 0, 0, 0], ["Cr", "6c", 0, 0, 0.1101], ["Cr", "9d", 0.5, 0, 0.5], ["Fe", "18h", 0.163, 0.837, 0.611]], "relaxed_in": "r²SCAN", "starting_structure": "a calculated one from the Alexandria database"}, "ground_state": {"method": "r²SCAN", "program": "dft", "energy_above_hull_meV_per_atom": 230, "magnetic_order": "ferrimagnetic"}, "notes_on_the_results": {"notes": ["The plasma frequency is 2.37 eV in the ab plane and 2.18 along c, with a root mean square of 2.31.", "The resistivity times λ is 14.7 × 10⁻¹⁶ Ω m² in the ab plane and 16.9 along c, with a harmonic mean of 15.3.", "The mean plasma frequency is 1.77 eV for the majority spin and 1.49 eV for the minority spin, which add in squares. In these sums the two spins have 0.45 and 0.74 states per eV and atom, with root-mean-square velocities of 1.85 and 1.21 × 10⁵ m/s. With one relaxation time, the current's spin polarisation is 17%, in favour of the majority spin."]}, "run_times": {"this_property": ["r²SCAN single point with band energies, 21 runs (18 atoms, 512 k-points, spin-polarised): from 34 s (bands at 160 k-points) to 1.9 min (bands at 274 k-points) on 16 vCPUs, summing to 21 min.", "BoltzTraP2, band interpolation and Boltzmann transport, 5 runs (18 atoms, 28 bands): from 9 s (48 irreducible k-points) to 54 s (1,914 irreducible k-points) on 4 vCPUs (AMD EPYC), summing to 99 s.", "Together these used 5.7 vCPU-hours."]}}